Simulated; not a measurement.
{"formula": "Y4C5", "space_group": "Pbam", "property": "barrier to an atom's migration", "of": {"atom": "Y", "mechanism": "vacancy", "path": "the easiest that leads in all three directions"}, "method": {"name": "r²SCAN in a supercell, on paths from nudged elastic bands in the learned potential PET-MAD", "program": "The DFT code, with UPET 0.3.1 and ASE 3.30 for the paths"}, "notes": ["The barrier is the least energy, above the lowest form of one isolated vacancy, at which the hops that were found join into one network in three directions. The energy to make the vacancy, its binding to other defects, and zero-point motion are left out.", "The supercell has 72 atoms and repeats every 9.9 Å, with the crystal's lattice held. The vacancy is neutral, since the crystal is a metal.", "The potential's own values and the size corrections come from structures that the learned potential PET-MAD relaxed and DFT didn't. The potential was trained on r²SCAN.", "Each energy has its own size correction, for the strain between the defect and its periodic copies, which the potential finds in a cell of 288 atoms.", "An element's sites are numbered in the order in which the structure lists them.", "Fixed settings of the search for hops, unless a run says otherwise: BFGS relaxes the defect's forms to 0.015 eV/Å or for 150 steps, whichever comes first. A band starts with 5 to 9 images between its ends, and has springs of 1 eV/Å² and the improved tangent. FIRE moves it to 0.3 eV/Å or for 25 steps, and then, with its top image climbing and looser limits for the others, to 0.04 eV/Å or for 80 steps. A band that passes a resting place is split there. A top image that hasn't settled is then moved on its own, by BFGS. A hop is given up if its ends relax to other places, if over 0.12 eV/Å is left on its top image, or if an atom jumps over 2.2 Å between images. In a larger cell BFGS relaxes each form and saddle to 0.01 eV/Å or for 110 steps, with a saddle kept from moving along its band. Any band still running 120 minutes into the search is stopped, and so is any relaxation at 180 minutes.", "Fixed settings of DFT's correction of a hop: it takes up to 10 quasi-Newton steps, which start from the potential's force constants and move no atom over 0.2 Å. They end once the next is predicted to change the energy by under 0.02 eV, or 0.06 after the last that is allowed, and that change is added. A saddle whose first forces reach 0.15 eV/Å (rms) is also tested by a step off it, if any step is left."], "caution": "Some of these results are doubtful; see the notes after them.", "values": {"barrier_in_all_three_directions_eV": 2.47, "hops_calculated_in_DFT": [{"between": "Y1 and Y2", "length_Å": 3.51, "saddle_above_the_lowest_form_eV": 2.12}, {"between": "Y1 and Y2", "length_Å": 3.76, "saddle_above_the_lowest_form_eV": 2.28}, {"between": "Y2 and Y2", "length_Å": 3.37, "direction": "in the ab plane", "saddle_above_the_lowest_form_eV": 2.47}, {"between": "Y1 and Y2", "length_Å": 3.47, "saddle_above_the_lowest_form_eV": 2.51}, {"between": "Y1 and Y1", "length_Å": 3.54, "direction": "in the ab plane", "saddle_above_the_lowest_form_eV": 2.63}], "neighbours_of_the_moving_atom": {"at_the_limiting_saddle": "2 C at 2.25 Å, 2 more C at 2.70 Å and 4 Y at 3.15 Å", "nearest_other_atom_there": "C at 3.37 Å", "nearest_C_there_had_they_not_moved": "1.84 Å", "nearest_C_when_it_is_on_its_lattice_site": "5 at 2.41 to 2.71 Å"}, "size_correction_in_the_barrier_eV": -0.05, "by_the_learned_potential_alone": {"barrier_in_all_three_directions_eV": 2.51, "energies_along_the_limiting_hop_without_size_correction_eV": [0.48, 0.75, 1.58, 2.28, 2.56, 2.25, 1.54, 0.75, 0.49], "limiting_hop_bows_by_Å": 0.0}}, "structure": {"cell": {"a": 6.592, "b": 11.963, "c": 3.673}, "sites": [["Y", "4g", 0.1067, 0.1957, 0], ["Y", "4h", 0.2434, 0.9574, 0.5], ["C", "2a", 0, 0, 0], ["C", "4h", 0.0992, 0.656, 0.5], ["C", "4h", 0.1387, 0.7645, 0.5]], "relaxed_in": "r²SCAN", "starting_structure": "a calculated one from the Materials Project"}, "ground_state": {"method": "r²SCAN", "program": "dft", "energy_above_hull_meV_per_atom": 0, "magnetic_order": "none"}, "notes_on_the_results": {"notes": ["As the potential relaxes it, without DFT, the vacancy is lowest at Y1. It is 0.51 eV higher at Y2.", "On the potential's vacancy and saddle, r²SCAN found forces of 0.16 eV/Å (rms). Relaxing them in r²SCAN moved atoms by up to 0.18 Å. That took 3 steps for the vacancy and 1 step for the saddle.", "The easiest path, which crosses the crystal along c, takes 2.12 eV, by a calculation that rests partly on structures which only the potential relaxed.", "In the supercell the potential has 2.26 eV for the saddle that limits its own easiest path, and on the same structures, with no atom moved, a second potential, PET-OMat, has 2.02 eV.", "The search follows a limited number of forms and hops, and can miss a lower path. Of 14 candidate hops, 7 were followed to a saddle."]}, "run_times": {"this_property": ["The learned potential PET-MAD, relaxations and nudged elastic bands for a vacancy's hops (71 atoms, at least 7 paths, minima and saddles relaxed again with 287 atoms): 5.7 min on 16 vCPUs (Intel Xeon).", "The learned potential PET-MAD, finite-difference Hessian to precondition DFT's steps, 6 runs (71 atoms): 58 to 80 s each on 4 vCPUs, summing to 7.0 min.", "r²SCAN single point, 25 runs (71 atoms, 60 k-points): 41 s to 1.9 min each on 16 vCPUs (AMD EPYC), summing to 37 min.", "Together these used 12 vCPU-hours."]}}